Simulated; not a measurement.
{"formula": "MgScVS4", "space_group": "Imma", "property": "electronic permittivity and Born charges", "method": {"name": "HSE06 perturbation theory, with the ions held, on the structure from r²SCAN, in its magnetic order and averaged over that order's domains", "program": "dft", "known_error": "In our tests of HSE06 on 15 magnetic insulators, beside four in which it gave no value or didn't finish, the electronic permittivity was typically 6% from the measured one, and no crystal's mean error was much over 10%, except in two compounds of Eu, whose values were 20 and 51% too high."}, "notes": ["The structure's stability wasn't tested in HSE06.", "The remaining notes are on the crystal's structure and ground state.", "r²SCAN can choose the wrong magnetic order, or give one to a crystal that really has none."], "caution": "Some of these results are doubtful; see the notes after them.", "values": {"electronic_permittivity": null, "refractive_index": null, "principal_refractive_indices": null, "birefringence": null, "reflectance_below_the_gap": null, "electronic_polarisability_Å3_per_formula_unit": null, "electronic_permittivity_tensor": null, "born_charges_e": null}, "structure": {"cell": {"a": 7.425, "b": 7.45, "c": 10.346}, "sites": [["Mg", "4e", 0, 0.25, 0.6261], ["Sc", "4a", 0, 0, 0], ["V", "4c", 0.25, 0.25, 0.25], ["S", "8h", 0, 0.0276, 0.2478], ["S", "8i", 0.2372, 0.25, 0.0132]], "relaxed_in": "r²SCAN", "starting_structure": "a calculated one from the Alexandria database"}, "ground_state": {"method": "r²SCAN", "program": "dft", "energy_above_hull_meV_per_atom": 42, "magnetic_order": "antiferromagnetic"}, "notes_on_the_results": {"notes": ["The numbers that follow are only as calculated, and are too unsure to count as results. The response to a field didn't converge with the k-points of our usual mesh, and a run on a finer one gave no result.", "Electronic permittivity ε∞, with the ions held: 5.93 along a, 5.65 along b and 6.00 along c, with a mean of 5.86. Well below the gap and above the vibrations, the mean gives a refractive index of 2.421, and the birefringence is 0.073.", "Born charges in e, as means over directions: Mg +2.34, Sc +3.52 (principal values +2.26, +2.82 and +5.49), V +2.85 (principal values +1.92, +2.42 and +4.23), S1 −2.11, S2 −2.25 (principal values −2.49, −2.23 and −2.02).", "Where the gap without exact exchange is narrow or closed, as it is here, HSE06's electronic permittivity can be far off.", "The remaining notes are on the crystal's structure and ground state.", "In its magnetic order, a distortion strains the crystal by up to 0.9% and shifts atoms by up to 0.03 Å, which is averaged out in the structure that is given.", "Without a U, the gap in r²SCAN of a compound with moments on an open d shell can be several times too narrow."]}, "run_times": {"this_property": ["HSE06 single point (28 atoms, 16 k-points, spin-polarised): 3.0 min on 16 vCPUs (Intel Xeon).", "HSE06 DFPT permittivity and Born charges with their ground state (28 atoms, 16 k-points, spin-polarised): 4.5 h on 32 vCPUs (Intel Xeon).", "PBEsol+U single point, 2 runs (28 atoms, 18 k-points, spin-polarised): 40 to 46 s each on 4 vCPUs (Intel Xeon).", "PBEsol+U single point (28 atoms, 72 k-points, spin-polarised): 42 s on 16 vCPUs (Intel Xeon).", "PBEsol+U search for the lowest filling of the orbitals (28 atoms, 4 k-points, spin-polarised, light settings): 2.2 min on 4 vCPUs (Intel Xeon).", "PBEsol+U single point with band energies, 3 runs (28 atoms, 72 k-points, spin-polarised): from 53 s (bands at 15 k-points) to 82 s (bands at 78 k-points) on 16 vCPUs (Intel Xeon), summing to 3.3 min.", "HSE06 DFPT permittivity and Born charges with their ground state, unfinished (28 atoms, 75 k-points, spin-polarised): 20 h on 32 vCPUs (Intel Xeon).", "Together these used 786 vCPU-hours."]}}